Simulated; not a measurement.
{"formula": "C22H18CuEr2N2O18", "space_group": "P-1", "property": "band gap and magnetic moments under pressure", "method": {"name": "r²SCAN+rVV10, from cells of slightly less and more volume with the shape and atoms relaxed, at 0 K", "program": "our DFT code", "known_error": "In our tests of r²SCAN on nine mostly stiff crystals without moments, the gap's dE/d ln V was on average 1.0 eV from the measured one and its dE/dP 7 meV per GPa, though a soft crystal's error per GPa can be many times that, and those tests say nothing of a magnet's slopes; none of those tests used our PAW files with 4f in the core."}, "notes": ["Its molecules, chains or layers are only weakly bound to one another, so the modulus, and any slope per GPa, is rough.", "With 4f held in the core, the band edges are those of the other electrons, and the real crystal may have a 4f level between them.", "The remaining notes are on the crystal's structure and ground state.", "Er is calculated as trivalent, with its 4f electrons held in the core, so their moment and levels are left out. Its PAW file is pslibrary's, regenerated with an added f projector that was set by agreement with VASP.", "r²SCAN binds monovalent Cu in oxides too weakly against divalent Cu and the metal, by about 0.1 eV for each Cu atom in our test against measurement. So it makes Cu₂O unstable against CuO and Cu, though the real one is stable.", "Without a U, the gap in r²SCAN+rVV10 of a compound with moments on an open d shell can be several times too narrow.", "r²SCAN+rVV10 can choose the wrong magnetic order, or give one to a crystal that really has none."], "caution": "Some of these results are doubtful; see the notes after them.", "structure": {"cell": {"a": 6.474, "b": 8.035, "c": 12.652, "alpha": 101.35, "beta": 88.28, "gamma": 103.94}, "sites": [["N", "2i", 0.2045, 0.8924, 0.0528], ["H", "2i", -0.0016, 0.9393, 0.3867], ["H", "2i", 0.0637, 0.6379, 0.9859], ["H", "2i", 0.0826, 0.2117, 0.3072], ["H", "2i", 0.1313, 0.8425, 0.2788], ["H", "2i", 0.1295, 0.3047, 0.4306], ["H", "2i", 0.2137, 0.8622, 0.5211], ["H", "2i", 0.3839, 0.9657, 0.4301], ["H", "2i", 0.339, 0.5206, 0.0659], ["H", "2i", 0.3583, 0.2669, 0.829], ["Er", "2i", 0.454, 0.5858, 0.6489], ["Cu", "1a", 0, 0, 0], ["C", "2i", 0.0769, 0.8322, 0.3601], ["C", "2i", 0.09, 0.3357, 0.6467], ["C", "2i", 0.1955, 0.7219, 0.036], ["C", "2i", 0.2598, 0.8485, 0.4368], ["C", "2i", 0.2921, 0.9215, 0.7733], ["C", "2i", 0.3488, 0.1947, 0.1169], ["C", "2i", 0.3497, 0.6597, 0.0788], ["C", "2i", 0.3574, 0.6941, 0.4089], ["C", "2i", 0.3619, 0.0095, 0.1132], ["C", "2i", 0.4761, 0.0428, 0.8416], ["C", "2i", 0.4831, 0.2215, 0.8615], ["O", "2i", 0.1089, 0.9294, 0.8019], ["O", "2i", 0.1212, 0.4142, 0.5673], ["O", "2i", 0.2069, 0.3958, 0.7303], ["O", "2i", 0.2067, 0.2157, 0.0576], ["O", "2i", 0.1944, 0.2578, 0.3635], ["O", "2i", 0.3356, 0.827, 0.6865], ["O", "2i", 0.3406, 0.6051, 0.3156], ["O", "2i", 0.4645, 0.6544, 0.4806], ["O", "2i", 0.4776, 0.3187, 0.1734]], "relaxed_in": "r²SCAN+rVV10", "starting_structure": "a measured one from the Crystallography Open Database"}, "values": {"gap_slope_with_pressure_meV_per_GPa": -7.6, "gap_slope_with_log_volume_eV": 0.14, "least_direct_gap_slope_with_log_volume_eV": 1.32, "log_moment_slope_with_log_volume": null, "hydrostatic_bulk_modulus_GPa": 18.5}, "ground_state": {"method": "r²SCAN+rVV10", "program": "our DFT code", "energy_above_hull_meV_per_atom": 156, "band_gap_eV": 1.94, "magnetic_order_without_4f_moments": "ferromagnetic", "kind_of_order_is_decided_in_this_method": false}, "notes_on_the_results": {"notes": ["With 2% less and more volume (steps of 0.02 in ln V), and the shape and atoms relaxed, in the same magnetic order, the pressure changes by +0.41 and −0.33 GPa, which is a bulk modulus of 18.5 GPa. Each 1% of volume changes a by 0.35%, b by 0.43% and c by 0.24%, and the angles too.", "The r²SCAN+rVV10 gap changes by −4 meV when squeezed and by +2 meV when stretched, so dE/d ln V is 0.14 eV and dE/dP is −7.6 meV per GPa.", "The least direct gap changes by −25 meV when squeezed and by +28 meV when stretched, so its dE/d ln V is 1.32 eV and its dE/dP is −71.1 meV per GPa.", "The moments are too weak for a slope, at 0.019 μB per atom. From the squeezed cell to the stretched one, the integral of the spin density's size is 0.019, 0.019 and 0.019 μB per atom.", "A slope of under 1 eV in the volume is within the method's error, so even its sign is unsure.", "The remaining notes are on the crystal's structure and ground state.", "The crystal's relaxation moved far from the starting structure.", "The magnetic order is undecided, since the lowest states are too close to rank with confidence."]}, "run_times": {"this_property": ["Our DFT code, r²SCAN+rVV10 relaxation in a fixed cell, 11 runs (63 atoms, 72 k-points, spin-polarised): from 67 s (1 step) to 5.6 min (10 steps) on 16 vCPUs, summing to 42 min.", "Our DFT code, r²SCAN+rVV10 single point with band energies, 3 runs (63 atoms, 72 k-points, bands at 42 k-points, spin-polarised): 77 to 95 s each on 16 vCPUs (AMD EPYC), summing to 4.4 min.", "Together these used 12 vCPU-hours."]}}